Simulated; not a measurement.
{"formula": "KPbBiSe3", "space_group": "P2_1/m", "property": "spin–orbit splittings at the band edges", "method": {"name": "r²SCAN with spin–orbit coupling", "program": "dft", "known_error": "In our tests on 11 semiconductors with no atom heavier than tellurium, r²SCAN's split-off energies were typically 5% under the measured ones (in Carrier and Wei, arXiv:cond-mat/0403409), while its gaps are usually too narrow, and its spin splittings have had only one test against measurement (Sakano et al., arXiv:1205.3005)."}, "notes": ["The bands, and so the gap, were made self-consistent with spin–orbit coupling, with no atom moved.", "The crystal has an inversion, which with time reversal keeps every level twofold, so no band's spins are split.", "Coordinates of k are in the reciprocal axes of the conventional cell.", "The remaining notes are on the crystal's structure and ground state.", "The ground state's two gaps alone don't show whether spin–orbit coupling has inverted the bands.", "Without spin–orbit coupling, the gap in r²SCAN+rVV10 of a compound of Pb, Bi or Po can be far wider than the real one, as it is in PbTe and Bi₂Te₃.", "With spin–orbit coupling a gap in r²SCAN+rVV10 is usually too narrow, unless the bands are inverted, so it needn't be nearer the real one than the gap without."], "caution": "Some of these results are doubtful; see the notes after them.", "structure": {"cell": {"a": 7.968, "b": 4.275, "c": 10.51, "beta": 92.93}, "sites": [["K", "2e", 0.0828, 0.25, 0.1685], ["Pb", "2e", 0.7491, 0.25, 0.4943], ["Bi", "2e", 0.4171, 0.25, 0.8331], ["Se", "2e", 0.113, 0.25, 0.6605], ["Se", "2e", 0.4417, 0.25, 0.326], ["Se", "2e", 0.7193, 0.25, 0.0082]], "relaxed_in": "r²SCAN+rVV10", "starting_structure": "a calculated one from the Alexandria database"}, "values": {"r²SCAN_gap_without_the_coupling_eV": 1.24, "r²SCAN_gap_with_the_coupling_eV": 0.69, "valence_top_at": "near k = (0.04, 0, 0.13)", "conduction_bottom_at": "near k = (0.08, 0, 0.46)", "valence_spin_splitting_meV": 0, "valence_spin_splitting_coefficient_α_eV_Å": 0, "conduction_spin_splitting_meV": 0, "conduction_spin_splitting_coefficient_α_eV_Å": 0}, "measured": ["Measured on KPbBiSe3 (cubic, Fm-3m): band gap 0.58 eV."], "ground_state": {"method": "r²SCAN+rVV10", "program": "dft", "energy_above_hull_meV_per_atom": 8, "magnetic_order": "none"}, "notes_on_the_results": {"notes": ["In so narrow a gap the coupling may have inverted the bands, which this calculation doesn't check.", "Without the coupling, the conduction edge at the zone-boundary point k = (0, 0, 0.5) has three levels within 1.04 eV. With it, the second pair of levels there lies 982 meV higher than the first, and the third 1.52 eV higher. The closest fit to one threefold level has a split-off energy of 928 meV. That doesn't count as a value, since levels so far apart may be unrelated, and fit by chance.", "Without the coupling, the valence edge isn't a threefold level that lies clear of the other bands, so it gets no split-off energy."]}, "run_times": {"this_property": ["r²SCAN single point, 2 runs (12 atoms): 13 s (30 k-points) and 15 s (120 k-points) on 4 vCPUs (AMD EPYC).", "r²SCAN single point with band energies, 2 runs (12 atoms, 30 k-points): 9 s (bands at 45 k-points) and 16 s (bands at 69 k-points) on 16 vCPUs (Intel Xeon).", "r²SCAN single point with band energies (12 atoms, 30 k-points, bands at 39 k-points): 16 s on 4 vCPUs (AMD EPYC).", "r²SCAN+SOC single point with band energies (12 atoms, 30 k-points, with a search for the band edges over many further k-points): 15 s on 16 vCPUs (AMD EPYC).", "Together these used 14 vCPU-minutes."]}}